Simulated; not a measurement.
{"formula": "Cu2O", "space_group": "Pn-3m", "property": "a dopant's or impurity's charge states, levels and formation energy", "of": {"defect": "Mo on Cu's site"}, "series": ["Guests on Cu's site in Cu2O (Pn-3m)", "Mo on Cu's site in different crystals"], "results": {"r²SCAN": {"method": {"name": "r²SCAN supercell at one k-point, searched from several starting structures in PBEsol, with more supplied afterwards, corrected for its size, and set against HSE06's band edges, with the energies of the states that are stable or nearly so from a larger supercell of 120 atoms", "program": "VASP 6.6.1 for the supercells and the alignment of the band edges, and our DFT code for the host's permittivities, gap in HSE06 and competing phases, with our own scripts for the search, the relaxations and the size correction", "known_error": "As it's run here, against 33 measured levels of 4d and 5d metals on a site (21 in Si or Ge), this method was 0.18 eV off on average, or 14% of the gap (35% at worst), and mostly too high, where guessing mid-gap is 26% off. Any that it didn't find in the gap (5) count as at its edge. That passed our mark. The tests of the method as it's run here weren't blind: the calculation, and our rules for which values count, were refined after results on those cases had been seen, though nothing was fitted to them. Formation energies were checked only for 8 interstitial 3d metals in Si, and were 0.43 eV (16%) from measured ones on average, and mostly too low.", "formation_energies": "They are VASP's, all raised by 0.13 eV, which is our DFT code's difference from it on single points at a charge of +1, each with its own elements. That is because VASP's PAW files here are lighter. At a charge of +2 the shifted energy still lies about 0.18 eV above our DFT code's."}, "values": {"host_band_gap_in_HSE06_eV": 2.03, "stable_charges": [2, 1, 0, -1], "transition_levels": [{"charges": "+2/+1", "above_valence_band_eV": 0.06, "below_conduction_band_eV": 1.97}, {"charges": "+1/0", "above_valence_band_eV": 1.21, "below_conduction_band_eV": 0.82}, {"charges": "0/-1", "above_valence_band_eV": 1.74, "below_conduction_band_eV": 0.3}], "formation_energy_with_fermi_level_at_valence_band_top_eV": {"+3": 4.3, "+2": 4.18, "+1": 4.24, "0": 5.45, "-1": 7.19}, "formation_energy_with_fermi_level_in_mid_gap_eV": 5.26, "growth_for_these_energies": {"favours_the_defect": "most", "chemical_potentials_from_elements_at_0_K_eV": {"Mo": -3.67, "Cu": 0.0}, "in_equilibrium_with": ["the phases into which the crystal would decompose, in its place", "elemental Cu", "solid CuO from the Materials Project", "solid CuMoO₄ from the Materials Project"]}, "unpaired_electrons": {"+2": null, "+1": 2, "0": 1, "-1": 0}, "capture_of_a_carrier": {"charge_before": 0, "captures": "hole", "zero_phonon_line_eV": 1.21, "relaxation_energy_eV": 0.45, "mean_phonon_energy_meV": null, "huang_rhys_factor": null, "classical_barrier_to_nonradiative_capture_eV": null, "emission_peak_if_radiative_eV": 0.76, "emission_width_at_300_K_eV": null}}, "bader_charges": {"method": "Bader's partition of r²SCAN's density in our DFT code, on VASP's structures and spins, in units of e. They are usually much smaller than formal charges.", "by_the_cell's_charge": {"+2": {"guest": 1.21, "atom_that_it_replaces": 0.57, "nearest_neighbours": [{"element": "O", "count": 2, "mean_charge": -1.15, "in_the_perfect_crystal": -1.15}]}, "+1": {"guest": 1.36, "atom_that_it_replaces": 0.57, "nearest_neighbours": [{"element": "O", "count": 2, "mean_charge": -1.07, "in_the_perfect_crystal": -1.15}]}, "0": {"guest": 1.21, "atom_that_it_replaces": 0.57, "nearest_neighbours": [{"element": "O", "count": 2, "mean_charge": -1.09, "in_the_perfect_crystal": -1.15}]}, "−1": {"guest": 1.09, "atom_that_it_replaces": 0.57, "nearest_neighbours": [{"element": "O", "count": 2, "mean_charge": -1.11, "in_the_perfect_crystal": -1.15}]}}}, "second_code": {"method": "Our DFT code repeated the stable states in r²SCAN as single points on VASP's structures and spins, with its own PAW files and its own energies of the elements. It then searched each for a lower electronic state, with the spin free and the atoms held. The structures, the band edges, any change in a larger supercell and any hydrogen-like estimate are taken from the first calculation, so those aren't checked.", "levels_above_valence_band": {"(+2/+1)": {"VASP_eV": 0.06, "dft_eV": 0.24, "difference_as_percent_of_the_gap": 9.0}, "(+1/0)": {"VASP_eV": 1.21, "dft_eV": 1.21, "difference_as_percent_of_the_gap": 0.0}, "(0/−1)": {"VASP_eV": 1.74, "dft_eV": 1.75, "difference_as_percent_of_the_gap": 0.5}}, "formation_energy_from_the_elements_in_mid_gap": {"VASP_eV": 1.46, "dft_eV": 1.59, "difference_as_percent": 8.9}, "search_by_charge": {"+2": "It found no state more than 0.05 eV lower.", "+1": "It found no state more than 0.05 eV lower.", "0": "It found no state more than 0.05 eV lower.", "−1": "It found no state more than 0.05 eV lower."}}, "g0w0": {"method": "Our DFT code ran G₀W₀ from r²SCAN, without spin–orbit coupling, on the host's own cell, with a k-mesh of 4×4×4, and on the defect's closed shells, with the supercell's 54 sites and one k-point. A closed shell's quasiparticle gives the level with the atoms held, and our own code corrects that for the cell's size, taking its charge as a point. VASP's energy of the relaxation that follows is added where an electron leaves, and subtracted where one arrives. A level that takes several electrons at once is the mean of its steps. These levels weren't converged in the cell's size or checked against measurements, and a d or f level can depend strongly on the functional from which G₀W₀ starts.", "host's_gap_eV": 1.7, "levels": {"(0/−1)": {"r²SCAN's_level_as_percent_of_HSE06's_gap": 85, "doubt": "Our DFT code warned of this quasiparticle, or it mixes several of r²SCAN's orbitals.", "G₀W₀'s_level_above_its_valence_band_eV": 1.46, "as_percent_of_its_gap": 85, "steps": [{"from_charge": -1, "to_charge": 0, "G₀W₀'s_level_with_the_atoms_held_eV": 1.37, "r²SCAN's_relaxation_energy_eV": 0.1, "change_in_a_larger_supercell_eV": -0.02}]}}}}, "HSE06": {"method": {"name": "HSE06 supercell at one k-point, with the atoms relaxed from where r²SCAN left them after a search in PBEsol, and from the structures that were supplied afterwards, and corrected for its size, with r²SCAN's changes of energy in a larger supercell of 120 atoms", "program": "Our DFT code, after the semilocal runs in VASP 6.6.1, with our own scripts for the search, the relaxations and the size correction", "known_error": "As it's run here, against 33 measured levels of 4d and 5d metals on a site (21 in Si or Ge), this method was 0.12 eV off on average, or 10% of the gap (32% at worst), and mostly too high, where guessing mid-gap is 26% off. Any that it didn't find in the gap (6) count as at its edge. That passed our mark. The tests of the method as it's run here weren't blind: the calculation, and our rules for which values count, were refined after results on those cases had been seen, though nothing was fitted to them."}, "values": {"host_band_gap_eV": 2.03, "stable_charges": [2, 1, 0, -1], "transition_levels": [{"charges": "+2/+1", "above_valence_band_eV": 0.56, "below_conduction_band_eV": 1.48}, {"charges": "+1/0", "above_valence_band_eV": 0.88, "below_conduction_band_eV": 1.15}, {"charges": "0/-1", "above_valence_band_eV": 1.69, "below_conduction_band_eV": 0.35}], "capture_of_a_carrier": {"charge_before": 1, "captures": "electron", "zero_phonon_line_eV": 1.15, "relaxation_energy_eV": 0.04, "mean_phonon_energy_meV": null, "huang_rhys_factor": null, "classical_barrier_to_nonradiative_capture_eV": null, "emission_peak_if_radiative_eV": 1.12, "emission_width_at_300_K_eV": 0.1}}}, "DD-RSH-CAM": {"method": {"name": "DD-RSH-CAM supercell at one k-point, with the atoms relaxed from where r²SCAN left them after a search in PBEsol, and also from where the other hybrid did, and from the structures that were supplied afterwards, and corrected for its size, with r²SCAN's changes of energy in a larger supercell of 120 atoms", "program": "Our DFT code, after the semilocal runs in VASP 6.6.1, with our own scripts for the search, the relaxations and the size correction", "known_error": "As it's run here, against 31 measured levels of 4d and 5d metals on a site (21 in Si or Ge), this method was 0.17 eV off on average, or 13% of the gap (32% at worst), and mostly too high, where guessing mid-gap is 25% off. Any that it didn't find in the gap (6) count as at its edge. That passed our mark. It gave no value for 2 more. The tests of the method as it's run here weren't blind: the calculation, and our rules for which values count, were refined after results on those cases had been seen, though nothing was fitted to them."}, "values": {"host_band_gap_eV": 2.34, "stable_charges": null, "transition_levels": [{"charges": "+3/0", "above_valence_band_eV": null, "below_conduction_band_eV": null}]}}}, "agreement": "The functionals r²SCAN and HSE06 agree that this defect can turn positive (a donor level) or negative (an acceptor level), and that it is stable at a charge of +2, +1, 0 and −1. A level counts here however deep it is, and needn't dope the crystal. The defect has no settled list of charges in DD-RSH-CAM. Of the levels that can be compared, (+2/+1) differs most: r²SCAN and HSE06 put it 3% and 28% of the way up their gaps, and differ by 25% of the gap. Levels that aren't settled in DD-RSH-CAM are left out of this comparison, and may differ more. These results aren't independent: they share the structures that were supplied, the hybrids otherwise start from r²SCAN's structures and spins, or from each other's, and try no other charge, and r²SCAN takes HSE06's band edges. At a charge of 0 their spins differ, with a net moment of 1 μB in r²SCAN, 1 μB in HSE06 and 3 μB in DD-RSH-CAM.", "formation_energy_from_the_elements_in_mid_gap": {"about": "The guest comes from its element at 0 K, and any atom that it replaces returns to its own, so no compound limits their chemical potentials. The Fermi level is in the middle of HSE06's gap, and each method has its own lowest charge there. The elements have r²SCAN's structures and magnetic orders in each method, but for weak moments and moves worth under 0.05 eV, and any change that r²SCAN found in a larger supercell is added in each. Unless it's noted otherwise, the r²SCAN and rev-vdW-DF2 values are VASP's, shifted by our DFT code's difference from it on single points in r²SCAN. The HSE06 value comes from the same code and supercells as its levels, with no dispersion forces. The rev-vdW-DF2 value comes from single points in VASP on r²SCAN's structures and spins, at each charge within 0.5 eV of the lowest in r²SCAN. HSE06's and rev-vdW-DF2's formation energies haven't been checked against measurements. The charge in mid-gap is +1 in r²SCAN, 0 in HSE06, +1 in rev-vdW-DF2. HSE06's value rests on elemental Mo, and a hybrid is poorly suited to a metal with partly filled d bands.", "r²SCAN": {"program": "VASP, shifted towards our DFT code", "charge": 1, "energy_eV": 1.59}, "HSE06": {"program": "our DFT code", "charge": 0, "energy_eV": 2.61, "by_charge_with_fermi_level_at_valence_band_top_eV": {"+2": 1.17, "+1": 1.73, "0": 2.61, "−1": 4.29}}, "rev-vdW-DF2": {"program": "VASP, shifted towards our DFT code", "charge": 1, "energy_eV": 1.64}, "agreement": {"on_the_sign": "they agree", "spread_eV": 1.02, "spread_as_percent_of_the_mean_size": 52}}, "explaining_quantities": {"about": "These are for the first supercell, and the charges that came out stable, except those whose energy is only an estimate. Each functional relaxes from the last one's structure, and stops once it's predicted to gain under 8 meV more (16 in r²SCAN, after its first step), so distances may be a few hundredths of an Å off its own minimum, or still the last one's. One k-point can split bonds that should be equal, by as much as 6% for a soft centre in a narrow gap, and so a splitting of that size doesn't show a real distortion. A guest's move off its site may be false too. Orbitals are Kohn–Sham ones at the supercell's one k-point, which misses the band edges, and count from that functional's own valence-band top with no correction for the cell's charge, so they aren't transition levels. The nearest atoms needn't all be bonded.", "host_band_edges_on_r²SCAN's_structure_with_the_mean_potentials_aligned": {"r²SCAN": {"valence_band_top_eV": 0.0, "conduction_band_bottom_eV": 0.79}, "HSE06": {"valence_band_top_eV": -0.82, "conduction_band_bottom_eV": 1.21}}, "host_static_permittivity_in_r²SCAN_principal_values": [9.2, 9.2, 9.2], "r²SCAN": {"moments_and_shares": "within VASP's atomic spheres", "nearest_atoms_of_the_replaced_atom_Å": {"O": [1.84, 1.84]}, "by_charge": {"+2": {"is_settled": false, "nearest_atoms_Å": {"O": [1.99, 1.99]}, "guest_off_its_site_Å": 0.28, "largest_move_of_a_host_atom_Å": 0.16, "the_cell's_moment_μB": 3, "moment_on_the_guest_μB": 2.45, "highest_filled_orbital": {"eV": -0.11, "percent_on_the_guest": 28}, "lowest_empty_orbital": {"eV": 0.27, "percent_on_the_guest": 22}}, "+1": {"nearest_atoms_Å": {"O": [1.74, 2.01]}, "guest_off_its_site_Å": 0.3, "largest_move_of_a_host_atom_Å": 1.94, "the_cell's_moment_μB": 2, "moment_on_the_guest_μB": 1.47, "highest_filled_orbital": {"eV": -0.16, "percent_on_the_guest": 15}, "lowest_empty_orbital": {"eV": 0.46, "percent_on_the_guest": 45}}, "0": {"nearest_atoms_Å": {"O": [1.75, 2.01]}, "guest_off_its_site_Å": 0.52, "largest_move_of_a_host_atom_Å": 1.77, "the_cell's_moment_μB": 1, "moment_on_the_guest_μB": 0.68, "highest_filled_orbital": {"eV": 0.09, "percent_on_the_guest": 35}, "lowest_empty_orbital": {"eV": 0.85, "percent_on_the_guest": 36}}, "-1": {"nearest_atoms_Å": {"O": [1.75, 2.01]}, "guest_off_its_site_Å": 0.51, "largest_move_of_a_host_atom_Å": 1.8, "the_cell's_moment_μB": 0, "highest_filled_orbital": {"eV": 0.61, "percent_on_the_guest": 39}, "lowest_empty_orbital": {"eV": 1.19, "percent_on_the_guest": 8}}}}, "HSE06": {"moments_and_shares": "Hirshfeld's and Voronoi's, in our DFT code", "nearest_atoms_of_the_replaced_atom_Å": {"O": [1.84, 1.84]}, "by_charge": {"+2": {"nearest_atoms_Å": {"O": [1.96, 1.96]}, "guest_off_its_site_Å": 0.26, "largest_move_of_a_host_atom_Å": 0.16, "the_cell's_moment_μB": 3, "moment_on_the_guest_μB": 2.44, "highest_filled_orbital": {"eV": -0.17, "percent_on_the_guest": 8}, "lowest_empty_orbital": {"eV": 1.02, "percent_on_the_guest": 26}}, "+1": {"nearest_atoms_Å": {"O": [1.69, 1.98]}, "guest_off_its_site_Å": 0.27, "largest_move_of_a_host_atom_Å": 1.88, "the_cell's_moment_μB": 2, "moment_on_the_guest_μB": 1.46, "highest_filled_orbital": {"eV": -0.13, "percent_on_the_guest": 5}, "lowest_empty_orbital": {"eV": 1.42, "percent_on_the_guest": 49}}, "0": {"nearest_atoms_Å": {"O": [1.72, 1.99]}, "guest_off_its_site_Å": 0.48, "largest_move_of_a_host_atom_Å": 1.73, "the_cell's_moment_μB": 1, "moment_on_the_guest_μB": 0.75, "highest_filled_orbital": {"eV": 0.28, "percent_on_the_guest": 39}, "lowest_empty_orbital": {"eV": 1.98, "percent_on_the_guest": 36}}, "-1": {"nearest_atoms_Å": {"O": [1.73, 1.99]}, "guest_off_its_site_Å": 0.49, "largest_move_of_a_host_atom_Å": 1.74, "the_cell's_moment_μB": 0, "highest_filled_orbital": {"eV": 0.96, "percent_on_the_guest": 42}, "lowest_empty_orbital": {"eV": 2.37, "percent_on_the_guest": 9}}}}, "DD-RSH-CAM": {"moments_and_shares": "Hirshfeld's and Voronoi's, in our DFT code", "nearest_atoms_of_the_replaced_atom_Å": {"O": [1.84, 1.84]}, "by_charge": {"+3": {"is_settled": false, "nearest_atoms_Å": {"O": [2.04, 2.04]}, "guest_off_its_site_Å": 0.06, "largest_move_of_a_host_atom_Å": 0.21, "the_cell's_moment_μB": 2, "moment_on_the_guest_μB": 2.92, "highest_filled_orbital": {"eV": 1.7, "percent_on_the_guest": 1}, "lowest_empty_orbital": {"eV": 2.77, "percent_on_the_guest": 9}}, "0": {"is_settled": false, "nearest_atoms_Å": {"O": [1.81, 2.0]}, "guest_off_its_site_Å": 0.26, "largest_move_of_a_host_atom_Å": 1.46, "the_cell's_moment_μB": 3, "moment_on_the_guest_μB": 2.19, "highest_filled_orbital": {"eV": 0.94, "percent_on_the_guest": 7}, "lowest_empty_orbital": {"eV": 2.96, "percent_on_the_guest": 18}}}}}, "structure": {"host": {"relaxed_in": "r²SCAN", "relaxed_by": "our DFT code", "origin_choice": 2, "cell": {"a": 4.247}, "sites": [["Cu", "4b", 0, 0, 0], ["O", "2a", 0.25, 0.25, 0.25]], "starting_structure": "a measured one from the Crystallography Open Database"}, "defect_in_r²SCAN": {"supercell_vectors_Å": [[0.0, -4.247, -8.493], [-8.493, 0.0, 4.247], [-4.247, 8.493, 0.0]], "the_16_nearest_atoms_from_the_guest_by_charge_Å": {"+2, not settled": [["O", -1.07, -0.9, -1.41], ["O", 1.21, 1.35, 0.81], ["Cu", 0.03, -1.93, 1.93], ["Cu", -2.02, 0.13, 1.89], ["Cu", 2.11, -1.87, -0.16], ["Cu", -2.09, -1.95, -0.27], ["Cu", 2.2, 0.25, 1.93], ["Cu", -2.02, 2.15, -0.18], ["Cu", 0.11, 2.37, 1.89], ["Cu", 2.11, 0.15, -2.23], ["Cu", 0.07, -1.98, -2.38], ["Cu", 0.05, 2.2, -2.26], ["Cu", -2.18, 0.18, -2.41], ["O", 1.06, -3.0, 0.83], ["O", -0.97, -0.85, 3.04], ["Cu", 2.3, 2.38, -0.25]], "+1": [["O", -0.92, -0.98, 1.09], ["O", 1.23, 1.22, 1.02], ["Cu", -0.09, -1.72, -1.94], ["Cu", -1.74, -0.03, -1.92], ["Cu", -2.0, -1.97, -0.31], ["Cu", -1.96, 2.11, 0.24], ["Cu", 2.16, -1.95, 0.24], ["Cu", 2.24, 0.1, -1.92], ["Cu", 0.08, 2.25, -1.94], ["Cu", 0.2, 2.27, 2.18], ["Cu", 2.24, 0.19, 2.22], ["Cu", 2.33, 2.37, 0.09], ["Cu", 0.18, -2.03, 2.67], ["Cu", -2.06, 0.16, 2.65], ["O", 1.21, 1.23, -2.97], ["O", -0.98, 3.28, -0.84]], "0": [["O", -0.48, -1.62, 0.46], ["O", 1.22, 1.32, 0.9], ["Cu", 0.26, -1.19, -2.2], ["Cu", -1.69, 0.39, -1.81], ["Cu", -2.32, -1.38, -0.15], ["Cu", -1.86, 0.44, 2.2], ["Cu", 2.5, -1.73, 0.18], ["Cu", -1.87, 2.42, 0.11], ["Cu", 2.27, 0.48, -2.06], ["Cu", 0.51, -1.84, 2.46], ["Cu", 2.31, 0.34, 2.08], ["Cu", 0.23, 2.33, 2.12], ["Cu", 0.24, 2.58, -2.09], ["O", -0.71, -0.61, 3.23], ["Cu", 2.28, 2.53, -0.03], ["O", 3.38, -0.58, -0.98]], "-1": [["O", -0.49, -1.62, 0.46], ["O", 1.24, 1.31, 0.87], ["Cu", 0.32, -1.16, -2.18], ["Cu", -1.65, 0.4, -1.83], ["Cu", -2.34, -1.28, -0.12], ["Cu", -1.88, 0.46, 2.18], ["Cu", -1.85, 2.36, 0.1], ["Cu", 2.49, -1.72, 0.12], ["Cu", 0.13, 2.29, 2.04], ["Cu", 0.51, -1.83, 2.44], ["Cu", 2.26, 0.5, -2.06], ["Cu", 2.32, 0.31, 2.03], ["Cu", 0.21, 2.56, -2.11], ["O", -0.72, -0.61, 3.21], ["Cu", 2.26, 2.55, -0.05], ["O", 1.63, -2.89, 1.32]]}}}, "notes": {"on all the methods": ["Charges from +3 to −1 were calculated, in a supercell of 54 atoms whose images lie 9.5 Å apart. There, at one mean-value k-point, away from Γ, VASP relaxed 54 defect structures with PBEsol, and then, with r²SCAN, the best at each charge that the defect held. A relaxation stops, often at its first step in the second functional, once it is predicted to gain under 4 meV more in the first or 8 meV in the second (16 after its first step), and that gain is counted. One that runs out of steps may have up to 50 meV left. The size correction (after Kumagai and Oba) uses a static permittivity of 9.2. Of the structures in PBEsol, 28 began from random distortions, at charges of +3, +2, +1, 0 and −1. Where PBEsol left other forms near the best there, the lowest few were relaxed in r²SCAN too. That stage, with its finds carried to nearby charges, lowered the first supercell's own state by 0.45 eV at +1, 0.69 eV at 0 and 0.83 eV at −1. After all that, one more structure was supplied, since other runs of ours suggested a lower state or a further stable charge. At +1 there was one that we had relaxed from HSE06's structure in a first pass. That one was relaxed in r²SCAN in the first supercell and, if it was sound there, in the larger one, which decides. That lowered r²SCAN's own state by 0.18 eV at +1. No such find was supplied at other charges, whose changes in the larger supercell stay as they were.", "Only the nearest neighbours are listed, so longer bonds may be left out.", "Every value leaves out spin–orbit coupling, which in r²SCAN narrows the host's gap by 0.09 eV (11%).", "The host was relaxed with its symmetry kept. On a coarser k-mesh that both codes took, VASP's gap with the supercell's PAW files differs from our DFT code's in HSE06 by +0.007 eV (+0.4%), and in DD-RSH-CAM by +0.018 eV (+0.8%).", "DD-RSH-CAM's share of exact exchange comes from the electronic permittivity in r²SCAN, and wasn't made self-consistent. Fitted to the screening in the random-phase approximation on r²SCAN's bands, its inverse range is 1.37 Å⁻¹.", "The search can still miss a lower structure. In 91 settled defects of a random sample, twelve further random starting structures at each charge that they held lowered the least energy at some Fermi level by over 0.1 eV in 11, in r²SCAN's first supercell. The median of those falls was 0.4 eV (17% of the gap), and the largest 1.9 eV. Counting unstable charges too, 27 of 424 states fell by over 0.1 eV. This record's values include no such further random structures.", "At a charge of +1, the stage with random starts replaced the search's earlier state, for a gain of under 0.5 eV. That earlier state didn't go on to any larger supercell or hybrid, where it could be the lower. ", "To scale any error here, 0.1 eV is 4.9% of this crystal's gap in HSE06. The tests and other runs of ours that the methods' notes cite mostly used earlier builds of the programs."], "on r²SCAN": ["Aligned by the mean electrostatic potential, HSE06's valence-band top lies 0.82 eV below r²SCAN's, and its conduction-band bottom 0.42 eV above r²SCAN's, whose gap is 0.79 eV with the supercell's settings. Unless it is said below, a deep level stays put while those edges move, so its depth changes by that edge's shift.", "With r²SCAN, VASP also relaxed the states that are stable or nearly so in a larger supercell, of 120 atoms whose images lie 12.7 Å apart, and corrected them likewise. That changed their energies by +0.05 eV at +2, −0.02 eV at +1, +0.03 eV at 0 and +0.02 eV at −1. One more state was run in that cell, but at a charge of +3, a carrier that was held in the first cell didn't stay localised there by our test, which can be too strict, so its energy is less sure. The results include those changes, while the structures and the relaxation that follows a capture are the first cell's. Any other charge takes the change of the nearest one that was repeated. Counting from the valence-band top, the first cell alone gave (+2/+1) at 0.14 eV; (+1/0) at 1.15 eV; (0/−1) at 1.75 eV.", "At a charge of +2, with three unpaired electrons and 83% of the atoms' spin on one Mo, it has 2 O at 1.99 Å, where Cu had 2 O at 1.84 Å, and lies 0.3 Å off the site. At a charge of +1, with two unpaired electrons and 61% of the atoms' spin on one Mo, it has 2 O at 1.74 to 2.01 Å, where Cu had 2 O at 1.84 Å, and lies 0.3 Å off the site, and one O atom has moved 1.9 Å off its site. At a charge of 0, with one unpaired electron and 64% of the atoms' spin on one Mo, it has 2 O at 1.75 to 2.01 Å, where Cu had 2 O at 1.84 Å, and lies 0.5 Å off the site, and one O atom has moved 1.8 Å off its site. At a charge of −1, it has 2 O at 1.75 to 2.01 Å, where Cu had 2 O at 1.84 Å, and lies 0.5 Å off the site, and one O atom has moved 1.8 Å off its site.", "These energies put the crystal 34 meV per atom above its competing phases of other formulas, so it is taken as level with them, which narrows the chemical potentials' range or fixes them.", "At a charge of 0 the defect can capture a hole from the valence-band top, which frees 1.21 eV. The atoms then move, by 11.6 amu^½ Å in mass-weighted distance, and give 0.45 eV to phonons, so the emission peaks at 0.76 eV. Of that relaxation, 0.03 eV is the correction for the cell's size, mostly for the ions' polarisation beyond it. The motion and its forces are only those within the cell. Any error in HSE06's gap passes into these energies. So this capture's relaxation may include a step from one well to another, which one pair of parabolas doesn't describe, and no phonon energy, Huang–Rhys factor, barrier or width is given. With the atoms held, the captured hole's level lies near its band as the supercell's own run has that, which needn't be at the edge from which these energies count. So it may be mixed with that band's states, which would weaken the forces, and the phonons' energy, the Huang–Rhys factor and any emission's width aren't settled. This isn't the light of a transition within Mo's own d or f shells, which wasn't calculated. In our tests of an earlier version of this method in GaN, emission peaks were 0.15 to 0.9 eV too low, or 4 to 26% of its gap.", "Where Mo has a partly filled d or f shell, its levels are less sure, since r²SCAN misplaces such a shell. The spin isn't settled, since in the first supercell, with one unpaired electron the charge of +2 lies only about 0.12 eV higher than with three. That near the valence-band top, and at so high a charge, (+2/+1) may not lie in the gap at all, given the error of the correction for the cell's size.", "O₂ is taken as no richer than at 1000 K and 1 bar, and all else is at 0 K.", "At a charge of +3, where it isn't stable, the last carriers may be the band's own, which only so small a cell holds near the defect. The size correction reaches 2.2 eV in the first supercell, so the energy at a charge of +3 is less sure. The level (+2/+1) lies inside r²SCAN's own valence band, and would leave the gap if it moved with that edge to HSE06's. The level (0/−1) lies inside r²SCAN's own conduction band, and would leave the gap if it moved with that edge to HSE06's.", "The chemical potentials rest on energies at 0 K in r²SCAN, by our DFT code, of the elements, the host and any competing phases, each relaxed within its symmetry and searched for lower magnetic states in small cells. Those phases were picked from lists of known and predicted crystals by earlier calculations and learned potentials' estimates, so one may have been missed. Unmeasured cells that seem to be only the host with a little of the guest weren't counted."], "on HSE06": ["Our DFT code then relaxed the perfect cell and nine of the defect's structures in HSE06, on the same lattice. The perfect cell's atoms moved by up to 0.01 Å, which gained 0.01 eV, and the defect's structures were given the same moves beforehand. The valence-band top is the perfect cell's highest level, moved by HSE06's step from its k-point to the true top, and the gap of 2.0 eV is HSE06's by our DFT code.", "At each structure's end our DFT code searched for a lower electronic state, with the net spin free. The atoms were held in that search, so it can miss a state that is lower only once they have moved. At a charge of +1 the state that counts is that search's, with two unpaired electrons, and lies 0.47 eV below the state with no net spin from which the search began, which is part of its gain on relaxing.", "Last, this hybrid relaxed the defect straight from each supplied structure. At +1 that gave no clearly lower state that is counted.", "With r²SCAN, VASP also relaxed the states that are stable or nearly so in a larger supercell, of 120 atoms whose images lie 12.7 Å apart, and corrected them likewise. That changed their energies by +0.05 eV at +2, −0.02 eV at +1, +0.03 eV at 0 and +0.02 eV at −1. One more state was run in that cell, but at a charge of +3, a carrier that was held in the first cell didn't stay localised there by our test, which can be too strict, so its energy is less sure. HSE06 wasn't run in that cell, and its energies at those charges are given the same changes. Any other charge takes the change of the nearest one that was repeated.", "As the Fermi level rises through the gap, the defect's charge goes from +2 to +1, then 0, then −1. (+2/+1) lies 0.56 eV above the valence-band top and 1.48 eV below the conduction-band bottom. (+1/0) lies 0.88 eV above the valence-band top and 1.15 eV below the conduction-band bottom. (0/−1) lies 1.69 eV above the valence-band top and 0.35 eV below the conduction-band bottom.", "Counting from the valence-band top, the study from r²SCAN's energies, in the same gap, has (+2/+1) at 0.06 eV; (+1/0) at 1.21 eV; (0/−1) at 1.74 eV.", "At a charge of +2, with three unpaired electrons and 77% of the atoms' spin on one Mo, it has 2 O at 1.96 Å, where Cu had 2 O at 1.84 Å, and lies 0.3 Å off the site. At a charge of +1, with two unpaired electrons and 60% of the atoms' spin on one Mo, it has 2 O at 1.69 to 1.98 Å, where Cu had 2 O at 1.84 Å, and lies 0.3 Å off the site, and one O atom has moved 1.9 Å off its site. At a charge of 0, with one unpaired electron and 63% of the atoms' spin on one Mo, it has 2 O at 1.72 to 1.99 Å, where Cu had 2 O at 1.84 Å, and lies 0.5 Å off the site, and one O atom has moved 1.7 Å off its site. At a charge of −1, it has 2 O at 1.73 to 1.99 Å, where Cu had 2 O at 1.84 Å, and lies 0.5 Å off the site, and one O atom has moved 1.7 Å off its site.", "The defect's own relaxation in HSE06 gained 0.07 eV at +3, 0.06 eV at +2, 0.59 eV at +1, 0.11 eV at 0 and 0.10 eV at −1.", "At a charge of +1 the defect can capture an electron from the conduction-band bottom, which frees 1.15 eV. The atoms then move, by 10.3 amu^½ Å in mass-weighted distance, and give 0.04 eV to phonons, so the emission peaks at 1.12 eV. Of that relaxation, 0.02 eV is the correction for the cell's size, mostly for the ions' polarisation beyond it. The motion and its forces are only those within the cell. They relax too little within the cell for the phonons' energy to be told from noise, but by a classical estimate the band is 0.10 eV wide at half its height at 300 K. As it came, that energy is 116 meV, for a Huang–Rhys factor of 0.3, which is only for information. The two states' parabolas cross 8.7 eV up, which is the classical barrier to capture without light. Any error in HSE06's gap passes into these energies. This isn't the light of a transition within Mo's own d or f shells, which wasn't calculated. With so little relaxation the barrier can't be told from noise either. This hybrid's light, as it's calculated here, wasn't checked against measurement.", "Where Mo has a partly filled d or f shell, its levels are less sure, since its starting structures and spins come mostly from semilocal functionals, and a hybrid too can misplace such a shell."], "on DD-RSH-CAM": ["Our DFT code then relaxed the perfect cell and eleven of the defect's structures in DD-RSH-CAM, on the same lattice. The perfect cell's atoms moved by up to 0.01 Å, which gained 0.01 eV, and the defect's structures were given the same moves beforehand. The valence-band top is the perfect cell's highest level, moved by DD-RSH-CAM's step from its k-point to the true top, and the gap of 2.3 eV is DD-RSH-CAM's by our DFT code. DD-RSH-CAM's share of exact exchange falls from 100% at short range to 12% at long range, which is the inverse of the crystal's electronic permittivity, and is half way between at 0.3 Å. In our tests DD-RSH-CAM gives Cu₂O its measured gap, but makes those of CuCl, CuBr and CuI 0.5 to 0.8 eV too wide.", "At each structure's end our DFT code searched for a lower electronic state, with the net spin held, since that search didn't finish in the perfect cell. The atoms were held in that search, so it can miss a state that is lower only once they have moved. For the states that count it found none more than 0.03 eV lower.", "At a charge of +2 the defect was also relaxed from the structure and spin that it has in HSE06, which gave no clearly lower state that it holds tightly. At a charge of +1 the defect was also relaxed from the structure and spin that it has in HSE06, which gave no clearly lower state that it holds tightly. Last, this hybrid relaxed the defect straight from each supplied structure. At +1 that came to no usable end.", "With r²SCAN, VASP also relaxed the states that are stable or nearly so in a larger supercell, of 120 atoms whose images lie 12.7 Å apart, and corrected them likewise. That changed their energies by +0.05 eV at +2, −0.02 eV at +1, +0.03 eV at 0 and +0.02 eV at −1. One more state was run in that cell, but at a charge of +3, a carrier that was held in the first cell didn't stay localised there by our test, which can be too strict, so its energy is less sure. DD-RSH-CAM wasn't run in that cell, and its energies at those charges are given the same changes. Any other charge takes the change of the nearest one that was repeated.", "As the Fermi level rises through the gap, the defect's charge seems to go from +3 to 0. (+3/0) isn't settled, and came out 1.93 eV above the valence-band top and 0.41 eV below the conduction-band bottom. It takes more than one electron at once (negative U), and there the charge +2 lies 0.26 eV higher and +1 lies 0.23 eV higher. No negative state was found to be stable in the gap (though the crossing (0/−1) lies only 0.30 eV inside the conduction band).", "Counting from the valence-band top, the study from r²SCAN's energies, in HSE06's gap of 2.0 eV, has (+2/+1) at 0.06 eV; (+1/0) at 1.21 eV; (0/−1) at 1.74 eV. That puts (+2/+1) 1.97 eV, (+1/0) 0.83 eV and (0/−1) 0.30 eV below HSE06's conduction-band bottom.", "At a charge of +3, with two unpaired electrons, it has 2 O at 2.04 Å, where Cu had 2 O at 1.84 Å. At a charge of 0, with three unpaired electrons, it has 2 O at 1.81 to 2.00 Å, where Cu had 2 O at 1.84 Å, and lies 0.3 Å off the site, and one O atom has moved 1.5 Å off its site.", "At a charge of −1 it can rearrange, but the best such structure that was found misses being stable by 0.30 eV where it comes nearest: it has 2 O at 1.71 to 1.97 Å, where Cu had 2 O at 1.84 Å, and lies 0.5 Å off the site, and one O atom has moved 1.7 Å off its site.", "The defect's own relaxation in DD-RSH-CAM gained 0.44 eV at +3, 0.20 eV at +2, 0.35 eV at +1, 0.28 eV at 0 and 0.26 eV at −1.", "The following capture's numbers are only for information, and aren't settled, since one of its two states isn't counted as stable. At a charge of 0 the defect can capture a hole from the valence-band top, which frees 1.70 eV. The atoms then move, by 4.6 amu^½ Å in mass-weighted distance, and give 0.23 eV to phonons, so the emission peaks at 1.47 eV. Of that relaxation, 0.03 eV is the correction for the cell's size, mostly for the ions' polarisation beyond it. The motion and its forces are only those within the cell. By the forces that set off that motion, the phonons' mean energy is 67 meV, and so the Huang–Rhys factor is 3.5. That makes the band 0.29 eV wide at half its height in the cold, and 0.32 eV at 300 K. The two states' parabolas cross 2.3 eV up, which is the classical barrier to capture without light. Any error in DD-RSH-CAM's gap passes into these energies. This capture is at the level (+1/0), 1.70 eV above the valence-band top and 0.64 eV below the conduction-band bottom. That isn't among the levels above, since the state at a charge of +1 misses being stable by 0.23 eV where it comes nearest. In that state, with two unpaired electrons, it has 2 O at 1.71 to 1.92 Å, where Cu had 2 O at 1.84 Å, and one O atom has moved 1.6 Å off its site.", "Where Mo has a partly filled d or f shell, its levels are less sure, since its starting structures and spins come mostly from semilocal functionals, and a hybrid too can misplace such a shell. "]}, "run_times": ["HSE06 single point, with a search for lower states, in our DFT code, 2 runs (54 atoms): 329 to 639 s each on 8 vCPUs (AMD EPYC).", "HSE06 relaxation, with a search for lower states, in our DFT code, 11 runs (54 atoms): 165 to 2,936 s each on 8 vCPUs (AMD EPYC, Intel Xeon).", "HSE06 band edges of the host in our DFT code (6 atoms): 7 s on 16 vCPUs (AMD EPYC).", "DD-RSH-CAM single point, with a search for lower states, in our DFT code, 2 runs (54 atoms): 2,031 to 2,139 s each on 8 vCPUs (AMD EPYC, Intel Xeon).", "DD-RSH-CAM relaxation, with a search for lower states, in our DFT code, 13 runs (54 atoms): 234 to 12,514 s each on 8 vCPUs (AMD EPYC, Intel Xeon).", "DD-RSH-CAM band edges of the host in our DFT code (6 atoms): 8 s on 16 vCPUs (AMD EPYC).", "HSE06 single point of a reference in our DFT code, 2 runs (1 atoms): 21 to 38 s each on 8 vCPUs (AMD EPYC).", "r²SCAN single point, with a search for lower states, in our DFT code, 5 runs (54 atoms): 79 to 440 s each on 8 vCPUs (AMD EPYC, Intel Xeon).", "r²SCAN single point of a reference in our DFT code, 2 runs (1 atoms): 4 s each on 8 vCPUs (AMD EPYC).", "G₀W₀ of the host in our DFT code (6 atoms): 28 s on 16 vCPUs (Intel Xeon).", "G₀W₀ of a doped supercell in our DFT code (54 atoms): 98 s on 16 vCPUs (Intel Xeon)."]}